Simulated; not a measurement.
{"formula": "Cs2AlP3O10", "space_group": "P2_1/c", "property": "relaxed structure and formation energy", "method": {"name": "r²SCAN", "program": "dft", "known_error": "On oxides and halides in our tests, it missed measured formation enthalpies by 0.07 eV per atom and volumes by 1% on average. Its competing phases and elements may have used any of our builds. Put on one zero, their energies agreed within 0.13 meV per atom in nine of ten, but about one magnetic run in fifty ended in another state."}, "notes": ["A learned potential took the relaxation's first steps, and DFT finished it. No distortion of lower symmetry was looked for, except any that an order of spins or orbitals brings, so the crystal may be unstable against one.", "The hull is built from a list of measured and predicted phases of these elements, in the same method. Most of those were relaxed by a learned potential and then loosely by DFT, which in a few left the potential's cell as it was.", "A label such as Cs1 counts that element's sites, in the structure's order.", "The formation energy is relative to bcc Cs, fcc Al, black P (measured enthalpies usually start from red P or else from white P, which lies higher) and O₂ molecules.", "Our list of phases has no other structure of this formula, so none was compared.", "The gap in r²SCAN is typically 20 to 30% too narrow, by our tests."], "values": {"formation_energy_eV_per_atom": -2.631, "energy_above_hull_meV_per_atom": 0, "cohesive_energy_eV_per_atom": 5.35, "band_gap_eV": 5.48, "gap_is_direct": false, "least_direct_gap_eV": 5.52, "density_g_per_cm3": 3.46, "volume_Å3_per_atom": 16.38, "magnetic_order": "none", "dimensions_of_bonding": 3, "is_polar": false, "nearest_neighbours_Å": {"P–O": 1.48, "Al–O": 1.86, "Cs–O": 3.0}, "neighbours": {"Cs1": "10 O at 3.00 to 3.96 Å [1 more O at 4.36 Å]", "Cs2": "10 O at 3.08 to 3.57 Å [1 more O at 3.87 Å]", "Al": "6 O at 1.86 to 1.94 Å [AlO₆ octahedron, angles 87 to 95°]", "P1, P2 and P3": "4 O at 1.48 to 1.65 Å", "O1": "1 P at 1.49 Å and 3 Cs (1 at 3.02, 1 at 3.04 and 1 at 3.39 Å)", "O2": "1 P at 1.48 Å and 4 Cs (2 at 3.00 to 3.21 and 2 at 3.75 to 3.96 Å)", "O3": "2 P at 1.58 and 1.65 Å (130° apart) and 1 Cs at 3.15 Å", "O4, O5, O9 and O10": "1 P at 1.51 to 1.52 Å, 1 Al at 1.86 to 1.94 Å (P–O–Al 136 to 149°) and 1 Cs at 3.08 to 3.38 Å", "O6": "1 P at 1.51 Å, 1 Al at 1.93 Å (P–O–Al 125°) and 2 Cs at 3.33 and 3.48 Å", "O7": "2 P at 1.61 and 1.64 Å (126° apart) and 2 Cs at 3.10 and 3.53 Å", "O8": "1 P at 1.51 Å, 1 Al at 1.88 Å (P–O–Al 144°) and 2 Cs at 3.15 and 3.57 Å"}, "shortest_distances_of_other_pairs_Å": {"Cs–P": 3.55}, "lowest_mixture_of_other_formulas": [{"formula": "CsAlP2O7", "space_group": "P2_1/c", "share_of_atoms": 0.688, "formation_energy_eV_per_atom": -2.704, "structure_is_by_analogy": true}, {"formula": "CsPO3", "space_group": "P2_1/c", "share_of_atoms": 0.312, "formation_energy_eV_per_atom": -2.452, "structure_is_from": "the Materials Project"}], "energy_above_that_mixture_meV_per_atom": -6}, "structure": {"cell": {"a": 12.343, "b": 9.024, "c": 9.446, "beta": 94.89}, "sites": [["Cs", "4e", 0.0409, 0.1078, 0.24], ["Cs", "4e", 0.3549, 0.1218, 0.9968], ["Al", "4e", 0.3527, 0.6493, 0.8545], ["P", "4e", 0.1957, 0.7108, 0.5662], ["P", "4e", 0.2406, 0.0304, 0.5757], ["P", "4e", 0.4515, 0.5827, 0.1778], ["O", "4e", 0.0829, 0.6513, 0.5497], ["O", "4e", 0.1749, 0.161, 0.6079], ["O", "4e", 0.1823, 0.6163, 0.1205], ["O", "4e", 0.2522, 0.7205, 0.4294], ["O", "4e", 0.2687, 0.6353, 0.6824], ["O", "4e", 0.2723, 0.0146, 0.4255], ["O", "4e", 0.3515, 0.0362, 0.6782], ["O", "4e", 0.4361, 0.6899, 0.2978], ["O", "4e", 0.4437, 0.6531, 0.0323], ["O", "4e", 0.4483, 0.5089, 0.7828]], "relaxed_in": "r²SCAN", "before_relaxation": {"source": "a measured one from the Crystallography Open Database", "space_group": "P2_1/c", "cell": {"a": 12.258, "b": 9.016, "c": 9.42, "beta": 94.88}, "sites": [["Cs", "4e", 0.0415, 0.1064, 0.2414], ["Cs", "4e", 0.3539, 0.1227, 0.9944], ["Al", "4e", 0.3521, 0.6485, 0.8542], ["P", "4e", 0.1946, 0.7107, 0.5661], ["P", "4e", 0.2402, 0.0298, 0.5774], ["P", "4e", 0.4521, 0.5838, 0.1781], ["O", "4e", 0.0815, 0.6536, 0.5486], ["O", "4e", 0.1744, 0.1601, 0.6109], ["O", "4e", 0.182, 0.617, 0.1216], ["O", "4e", 0.2523, 0.72, 0.4303], ["O", "4e", 0.2666, 0.6335, 0.6832], ["O", "4e", 0.2709, 0.0161, 0.4269], ["O", "4e", 0.3518, 0.0341, 0.6784], ["O", "4e", 0.436, 0.6919, 0.2978], ["O", "4e", 0.4439, 0.6528, 0.0314], ["O", "4e", 0.4479, 0.5071, 0.7822]]}}, "measured": ["Measured at an unlisted temperature: a = 12.258 Å, b = 9.016 Å, c = 9.420 Å and β = 94.88° (Devi and Vidyasagar, Journal of the Chemical Society, Dalton Transactions, 2000; COD 7009287). The relaxed volume is 1.1% larger. In the measured cell, the relaxed fractional coordinates put every atom within 0.04 Å of its measured place."], "notes_on_the_results": {"notes": ["Through its 6 O, Al shares corners with 6 P. Through its 4 O, P1 shares corners with 2 Al and 1 P (P–O–P 130°). Through its 4 O, P2 shares corners with 1 Al and 2 P (P–O–P 126 to 130°). Through its 4 O, P3 shares corners with 3 Al and 1 P (P–O–P 126°). That count leaves out Cs.", "The relaxed crystal is itself among the listed phases, one from the Materials Project, and the Materials Project or the COD lists a sample in its space group.", "No moments survive from a start with parallel spins.", "The band gap is indirect, from the zone-boundary point k = (0.5, 0, 0) to Γ. At their nearest, the two edges' k-points lie 0.26 Å⁻¹ apart. The least direct gap lies at Γ. Here k is in the reciprocal axes of the conventional cell."]}, "run_times": {"relaxation_and_ground_state": ["The learned potential PET-MAD, first guess at the structure, which DFT may not use (64 atoms): 14 s on 4 vCPUs (AMD EPYC).", "r²SCAN single point, 2 runs (64 atoms): 19 s (12 k-points, spin-polarised) and 25 s (40 k-points) on 16 vCPUs (AMD EPYC).", "r²SCAN relaxation (64 atoms, 12 k-points, 7 steps): 23 s on 16 vCPUs (AMD EPYC).", "r²SCAN single point with band energies, 2 runs (64 atoms, 12 k-points): 18 s (bands at 10 k-points) and 40 s (bands at 49 k-points) on 16 vCPUs (AMD EPYC).", "Together these used 34 vCPU-minutes."]}}